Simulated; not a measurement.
{"film": "amorphous Al₂SiO₅", "guest": "Sb", "charge": "+1", "method": "Plane-wave PAW DFT in our DFT code, at Γ, in fixed periodic cells with one added atom of the guest. Many starts were proposed by a learned potential, and r²SCAN found every structure here, with a cutoff of 330 eV, coarse grids and a held total spin. Energies are single points at those structures, with a free spin and the program's search for lower electronic states, in r²SCAN, r²SCAN+rVV10 and PBEsol at 570 eV, and in HSE06 and DD-PBE0 at 510 eV. (The cutoffs are smooth, and the program's warnings quote their upper ends, 10% higher.) Another method may prefer another site, spin or path than r²SCAN's. DD-PBE0 is PBE0 with 1/ε∞ of exact exchange, here 0.39. A full shell with a wide gap was tested for a magnetic state only in r²SCAN. There is no spin–orbit coupling, and no thermal or zero-point term. A cell's highest filled and lowest empty Kohn–Sham levels are given where they lie at the guest, shifted for its images, which can put them outside the gap.", "cells": "The film is modelled by 6 periodic cells, with no surface, which were chosen from 8 for a low energy, a wide gap and few dangling bonds. First the learned potential PET-MAD-S 1.6 quenched them from the melt at a median rate of about 70 K/ps, with springs to keep hot anions from pairing. r²SCAN, in an earlier build of our DFT code, then aged each by keeping whichever of over 100 local disturbances lowered it, and r²SCAN+rVV10 relaxed it to zero stress. This record uses 2 of them.", "check_against_measurements": "This film and charge haven't been checked. In the method's main check, which it missed, singly charged ions' barriers in SiO₂ and As₂Se₃ were about a quarter too low. Six looser comparisons were from 56% too low to 31% too high, and four disputed or doubtful measurements were missed by factors of 2 to 9.", "known_errors": "Cells' barriers scatter by a median 21% of their mean. A missed chain leaves a barrier too high, and a missed site too low. Searched twice as hard from another seed, 11 barriers under 2.8 eV moved by a mean of 7% (37% at worst). Higher ones are usually too high: 11 moved by a mean of 12% (39% at worst), mostly downwards. The RPA, at r²SCAN's structures, differed from 113 full shells' barriers by a mean of 4%, and VASP's r²SCAN from 14 barriers by 1%. In cells four times as large, 9 barriers at charge +1 moved by a mean of 1.4%, and 3 other saddles weren't found again. Real films have rarer and deeper traps, and other defects, than a few small cells do.", "film_alone": {"atoms_in_a_cell": {"Al": 28, "O": 70, "Si": 14}, "density_g_per_cm3": 2.85, "r²SCAN_permittivity_at_Γ_as_a_median_of_three_cells": {"static": 6.53, "optical": 2.55}, "gap_at_Γ_eV": {"r²SCAN": 4.64, "r²SCAN+rVV10": 4.55, "PBEsol": 3.92, "HSE06": 5.75, "DD-PBE0": 7.94}}, "definitions": "A cell's barrier is the highest top on the lowest chain of hops found that takes the guest from its lowest site to a site at least 10 Å away, and counts from the lowest site. The search, in r²SCAN, pulled the guest from the low sites in many directions, ran elastic bands between some of them, converged the saddles that mattered, and relaxed to both sides of each. The other methods were run only at the first site and r²SCAN's one or two highest tops, so they can miss their own highest. It's that atom's own barrier, with no field and no other defect. The charge is the whole cell's, and the barrier has no correction for its images. The film's strain energy is that of its atoms as they stand, with the guest taken away, over the untouched film. Its lasting change compares the last site with the first, each emptied and relaxed. Two of the film's atoms count as bonded up to 0.33 Å over their covalent radii's sum, unless both are Si, Ge, B or P and they share two or more N, O or C neighbours. A bond is listed as broken or made only if their distance also changes by over 0.5 Å, and a metal's contacts with metals, Si or Ge aren't listed.", "this_charge's_mean_energy_over_the_stablest_at_mid-gap_eV": {"r²SCAN": 0.0, "HSE06": 0.18}, "mean_barrier_eV": {"r²SCAN": 3.73, "r²SCAN+rVV10": 3.75, "PBEsol": 3.41, "HSE06": 3.61, "DD-PBE0": 3.57}, "methods_spread_percent_of_r²SCAN's": 9, "methods_agree_on_the_cells'_order": true, "rates": {"about": "log₁₀ of the rate a second of such a move, from each method's mean barrier, with an assumed prefactor of 10¹³ a second, no field, and the film and the charge unchanged. An error of 0.2 eV is 1.5 powers of ten at 400 °C.", "100 °C": {"r²SCAN": -37.4, "r²SCAN+rVV10": -37.6, "PBEsol": -33.1, "HSE06": -35.8, "DD-PBE0": -35.2, "r²SCAN's_slowest_and_fastest_cells": [-42.0, -32.8]}, "400 °C": {"r²SCAN": -14.9, "r²SCAN+rVV10": -15.1, "PBEsol": -12.5, "HSE06": -14.0, "DD-PBE0": -13.7, "r²SCAN's_slowest_and_fastest_cells": [-17.5, -12.4]}}, "by_cell": {"cell 1": {"search": "3 paths that a learned potential proposed, 194 pulls and 11 bands met 97 sites and 14 converged saddles, in 8,640 force calls, of which the last 4,890 gained little or nothing.", "barrier_eV": {"r²SCAN": 3.39, "r²SCAN+rVV10": 3.39, "PBEsol": 3.01, "HSE06": 3.31, "DD-PBE0": 3.3}, "r²SCAN": {"lowest_site": {"film's_bonds_changed": {"broken": {"Al–O": 1}, "made": {"Al–O": 2}}, "neighbours_Å": "O 2.28, O 2.33, O 2.36, O 2.56, Al 2.64", "guest's_Bader_charge_e": 0.78, "cell's_moment_μB": 0, "highest_filled_level": {"over_the_film's_valence_edge_eV": 1.34, "share_on_the_guest": 0.53}, "lowest_empty_level": {"over_the_film's_valence_edge_eV": 3.31, "share_on_the_guest": 0.51}, "film's_strain_energy_eV": 1.24, "atoms_within_3.6_Å_of_the_guest_xyz": "O 0.97 -1.31 -1.60; O 0.66 -0.36 2.20; O -1.78 0.75 1.36; O -1.25 -0.22 -2.23; Al -2.21 -0.98 1.07; O -0.44 3.04 -0.07; Si 0.00 -1.04 -2.90; O 2.84 1.53 -0.83; O 2.71 1.13 1.72; O -2.96 -1.61 -0.43; Si 1.63 0.88 2.87; O -1.43 -2.02 2.36; Si -0.26 -1.27 3.26"}, "highest_top": {"distance_from_the_lowest_site_Å": 3.1, "film's_bonds_changed_since_then": {"broken": {"Al–O": 2}, "made": {"Al–O": 2}}, "neighbours_Å": "O 2.28, O 2.28, O 2.48, O 2.53, Si 2.54, O 2.59", "guest's_Bader_charge_e": 0.8, "cell's_moment_μB": 0, "highest_filled_level": {"over_the_film's_valence_edge_eV": 1.55, "share_on_the_guest": 0.48}, "lowest_empty_level": {"over_the_film's_valence_edge_eV": 3.43, "share_on_the_guest": 0.49}, "film's_strain_energy_eV": 2.4, "atoms_within_3.6_Å_of_the_guest_xyz": "O -0.25 0.44 -2.22; O 0.65 -0.68 2.08; O 2.08 0.81 -1.07; O -2.08 0.35 1.39; Si 1.44 -1.79 1.08; O -1.86 -1.79 -0.23; Si 1.02 1.54 -2.07; Al -0.54 0.29 2.95; Si -2.90 -0.82 0.60; O 2.73 -1.43 0.14; O 0.63 -3.11 0.47; O 0.44 2.91 -1.44; O -0.87 2.06 2.47; Si 3.13 -0.51 -1.13; Al -2.31 2.25 1.43"}, "hops": [{"top_eV": 3.39, "neighbours_at_the_top_Å": "O 2.28, O 2.28, O 2.48, O 2.53, Si 2.54, O 2.59", "next_site_eV": 0.98, "neighbours_there_Å": "O 2.25, O 2.44, O 2.51, O 2.52, Si 3.05", "guest_moves_Å": 5.4, "film's_largest_move_Å": 1.4, "lesser_sites_passed": 3}, {"top_eV": 1.23, "neighbours_at_the_top_Å": "O 2.18, O 2.39, O 2.50", "next_site_eV": 1.05, "neighbours_there_Å": "O 2.27, O 2.34, O 2.35", "guest_moves_Å": 0.5, "film's_largest_move_Å": 1.1}, {"top_eV": 2.1, "neighbours_at_the_top_Å": "O 2.14, O 2.30, O 2.46", "next_site_eV": 1.18, "neighbours_there_Å": "O 2.24, O 2.31, O 2.42, O 2.52, O 2.55, Al 2.87", "guest_moves_Å": 2.0, "film's_largest_move_Å": 1.1, "lesser_sites_passed": 1}, {"top_eV": 2.48, "neighbours_at_the_top_Å": "O 2.16, O 2.26, O 2.53, Al 2.93", "next_site_eV": 1.24, "neighbours_there_Å": "O 2.16, O 2.17, O 2.44, O 2.59, Al 2.66", "guest_moves_Å": 2.3, "film's_largest_move_Å": 0.7}, {"top_eV": 1.64, "neighbours_at_the_top_Å": "O 2.17, O 2.23, O 2.33, Al 2.62", "next_site_eV": 1.17, "neighbours_there_Å": "O 2.21, O 2.22, O 2.27, Al 2.67", "guest_moves_Å": 0.9, "film's_largest_move_Å": 1.1}], "film's_bonds_changed_at_the_end": {"broken": {"Al–O": 4}}, "lasting_change_in_the_film_eV": 0.0}}, "cell 2": {"search": "4 paths that a learned potential proposed, 283 pulls (31 of them drawing together atoms of the film that had lost a bond) and 4 bands met 111 sites and 24 converged saddles, in 10,811 force calls, of which the last 7,168 gained little or nothing.", "barrier_eV": {"r²SCAN+rVV10": 4.1, "PBEsol": 3.8, "HSE06": 3.92, "DD-PBE0": 3.85}, "r²SCAN": {"lowest_site": {"film's_bonds_changed": {"broken": {"Si–O": 1}, "made": {"Al–O": 1, "Si–O": 1}}, "neighbours_Å": "O 2.05, O 2.28, Al 3.03", "guest's_Bader_charge_e": 0.72, "cell's_moment_μB": 0, "highest_filled_level": {"over_the_film's_valence_edge_eV": 1.23, "share_on_the_guest": 0.55}, "lowest_empty_level": {"over_the_film's_valence_edge_eV": 3.64, "share_on_the_guest": 0.47}, "film's_strain_energy_eV": 2.69, "atoms_within_3.6_Å_of_the_guest_xyz": "O 1.01 -0.27 -1.76; O -0.16 -2.18 0.64; O -0.57 2.73 0.41; Al 1.71 0.34 2.47; Si 1.10 -2.57 1.63; O -2.99 1.30 0.40; O 1.09 -1.38 2.77; Al -1.94 -2.67 0.97; O 1.21 2.15 2.40; Al 0.26 -0.55 -3.43; Al 0.96 3.29 0.93; O -2.96 -0.01 -1.98; Al 2.62 0.25 -2.44"}, "highest_top": {"distance_from_the_lowest_site_Å": 4.8, "film's_bonds_changed_since_then": {"broken": {"Al–O": 2, "Si–O": 1}, "made": {"Si–O": 1}}, "neighbours_Å": "O 1.99, O 2.29, Al 2.57, O 2.63, Si 2.82", "guest's_Bader_charge_e": 0.69, "cell's_moment_μB": 0, "highest_filled_level": {"over_the_film's_valence_edge_eV": 0.96, "share_on_the_guest": 0.42}, "lowest_empty_level": {"over_the_film's_valence_edge_eV": 2.87, "share_on_the_guest": 0.49}, "film's_strain_energy_eV": 5.35, "atoms_within_3.6_Å_of_the_guest_xyz": "O -1.22 1.08 -1.14; O 0.69 0.38 2.15; Al -2.14 -0.50 1.33; O 1.31 -2.23 0.47; Si 1.77 -1.92 -1.07; Si -1.17 0.44 -2.59; O -0.10 2.61 1.25; Si -0.41 1.58 2.40; O 2.56 -0.55 -1.32; O 0.45 -2.24 -1.92; O -1.99 1.17 2.06; O 0.32 0.28 -3.14; Al 2.37 -0.07 2.49; O -1.94 -1.00 -2.67; O -1.60 -1.46 2.73"}, "hops": [{"top_eV": 2.35, "neighbours_at_the_top_Å": "O 2.28, O 2.32, O 2.49", "next_site_eV": 1.47, "neighbours_there_Å": "O 2.13, O 2.22, Al 2.76", "guest_moves_Å": 1.7, "film's_largest_move_Å": 2.1}, {"top_eV": 3.78, "neighbours_at_the_top_Å": "O 2.00, Al 2.56, O 2.60, O 2.65", "next_site_eV": 3.53, "neighbours_there_Å": "O 1.97, O 2.14, Al 2.58, Si 2.70", "guest_moves_Å": 3.7, "film's_largest_move_Å": 1.1}, {"neighbours_at_the_top_Å": "O 1.99, O 2.29, Al 2.57, O 2.63, Si 2.82", "next_site_eV": 1.53, "neighbours_there_Å": "O 2.14, O 2.29, O 2.45, O 2.60, Al 2.73, Si 3.02", "guest_moves_Å": 3.4, "film's_largest_move_Å": 1.2, "lesser_sites_passed": 2}, {"top_eV": 2.54, "neighbours_at_the_top_Å": "O 2.08, O 2.44, O 2.53, Al 2.92", "next_site_eV": 1.4, "neighbours_there_Å": "O 2.19, O 2.31, O 2.52, O 2.58, Al 2.66, Al 2.78", "guest_moves_Å": 1.8, "film's_largest_move_Å": 1.1}, {"top_eV": 2.31, "neighbours_at_the_top_Å": "O 2.31, O 2.41, O 2.49, Al 2.56, O 2.62", "next_site_eV": 1.63, "neighbours_there_Å": "O 2.13, O 2.22, O 2.45, Al 2.79", "guest_moves_Å": 1.9, "film's_largest_move_Å": 0.4}, {"top_eV": 2.9, "neighbours_at_the_top_Å": "O 2.13, O 2.32, O 2.43, Al 2.52", "next_site_eV": 2.82, "neighbours_there_Å": "O 2.13, O 2.41, O 2.44, Al 2.46", "guest_moves_Å": 1.5, "film's_largest_move_Å": 0.6}], "film's_bonds_changed_at_the_end": {"broken": {"Al–O": 2, "Si–O": 1}, "made": {"Al–O": 1, "Si–O": 1}}, "lasting_change_in_the_film_eV": -0.92}}}, "run_times": ["further relaxations at one charge, in r²SCAN at the searches' cutoff, in our DFT code, 2 runs (113 atoms): 65 to 95 s each on one H100.", "a stretch of the search for hops, in r²SCAN at the searches' cutoff, in our DFT code, 4 runs (113 atoms): 314 to 708 s each on one H100.", "searches for saddles and their ends with a learned potential, and not DFT, 4 runs (113 atoms): 306 to 422 s each on one shared H100.", "saddles from proposed paths, in r²SCAN at the searches' cutoff, in our DFT code, 2 runs (113 atoms): 67 to 82 s each on one H100.", "bands that could complete a lower chain, in r²SCAN at the searches' cutoff, in our DFT code (113 atoms): 25 s on one H100.", "single points in r²SCAN, with the search for lower states, in our DFT code, 7 runs (112 to 113 atoms): 33 to 713 s each on 8 vCPUs (AMD EPYC 9755).", "single points in r²SCAN, then r²SCAN+rVV10, then PBEsol, with the search for lower states, in our DFT code, 4 runs (113 atoms): 135 to 209 s each on 8 vCPUs (AMD EPYC 9755).", "single points in HSE06, then DD-PBE0, with the search for lower states, in our DFT code, 4 runs (113 atoms): 27 to 36 s each on one H100.", "relaxations of the film with the guest taken out, in r²SCAN at the searches' cutoff, in our DFT code, 2 runs (112 atoms): 359 to 436 s each on 4 vCPUs (AMD EPYC 9755)."]}